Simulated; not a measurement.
{"formula": "Cs5V2S6", "space_group": "C2/c", "property": "altermagnetism and spin splitting", "method": {"name": "r²SCAN+rVV10", "program": "dft", "known_error": "Its classing of a given order agreed with a second analysis for all 137 antiferromagnets in our tests, and r²SCAN overstated the largest splitting by 40% in the one metal that we set against photoemission (Yang et al., arXiv:2405.12575)."}, "notes": ["These values belong to the calculated collinear order, which may well not be the real one, and another order would have others.", "The remaining notes are on the crystal's structure and ground state.", "Without a U, the gap in r²SCAN+rVV10 of a compound with moments on an open d shell can be several times too narrow.", "r²SCAN+rVV10 can choose the wrong magnetic order, or give one to a crystal that really has none."], "caution": "The crystal's structure or ground state is in some doubt; see the notes after the results.", "values": {"is_altermagnet": true, "largest_spin_moment_within_a_sphere_μB": 1.19, "wave_type": "d", "mean_splitting_in_the_top_1_eV_of_filled_states_eV": 0.007, "mean_splitting_in_the_bottom_1_eV_of_empty_states_eV": 0.01, "largest_splitting_in_those_filled_states_eV": 0.023, "is_clearly_below_other_sorts_of_order": false, "best_other_order_less_best_altermagnet_meV_per_magnetic_atom": -0.3}, "structure": {"cell": {"a": 13.096, "b": 8.241, "c": 17.796, "beta": 102.35}, "sites": [["Cs", "4e", 0, 0.0938, 0.25], ["Cs", "8f", 0.0653, 0.2451, 0.9975], ["Cs", "8f", 0.1617, 0.4366, 0.7179], ["V", "8f", 0.23, 0.3457, 0.4327], ["S", "8f", 0.0733, 0.4246, 0.3735], ["S", "8f", 0.1515, 0.0673, 0.6301], ["S", "8f", 0.2308, 0.07, 0.443]], "relaxed_in": "r²SCAN+rVV10", "starting_structure": "a guess, made by putting other elements into another crystal's structure, and relaxing or resizing it with learned potentials"}, "ground_state": {"method": "r²SCAN+rVV10", "program": "dft", "energy_above_hull_meV_per_atom": 1, "magnetic_order": "antiferromagnetic", "kind_of_order_is_decided_in_this_method": false}, "notes_on_the_results": {"notes": ["In the calculated order, spins are parallel out to 8.24 Å, and opposed in all of the V–V pairs at 9.25 Å and in all at 9.98 Å. That leaves out the V atoms with smaller moments. The real crystal's pattern can be another.", "It is an altermagnet, of d-wave type. No translation or inversion takes one spin's atoms to the other's, but a glide reflection does. So the two spins' bands are split, with a sign that changes across two surfaces through Γ. Of the orders that were searched, the best that isn't an altermagnet lies within 1 meV per magnetic atom of it, which is too close to rank. That compares the best order of each sort on the structure and k-points of the search's rougher runs, and so leaves out what each gains by relaxing. The two oppose about the same shares of the near pairs of spins, so a list of orders by those shares may show them as one. An order that alternates from cell to cell is no altermagnet. For each of the 5 distinct ways to double the cell, the one that is most like this order was also run, with no atom moved from this order's own relaxed structure. The lowest of those, which alternates across the (1 1 −1) planes, lies within 1 meV per magnetic atom of it, which is too close to rank. The energy that is given for the best other order counts the lowest of the doubled cells too.", "The splittings leave out spin–orbit coupling, and are between each band and the same band of the other spin at its k-point. A mean splitting is over a mesh of 251 k-points that is skewed to keep off the planes where symmetry allows no splitting. The largest splitting found in the top 1 eV of the filled states is 0.023 eV, between −0.52 and −0.49 eV from the valence top, at the zone-boundary point k = (0.5, 0.5, 0). Bands are paired in order of energy, which understates a splitting where they cross. Here k is in the reciprocal axes of the conventional cell.", "The remaining notes are on the crystal's structure and ground state.", "The magnetic order is undecided, since the lowest states are too close to rank with confidence.", "In its magnetic order, a distortion shifts atoms by up to 0.06 Å, which is averaged out in the structure that is given."]}, "run_times": {"this_property": ["r²SCAN+rVV10 single point with band energies (26 atoms, 50 k-points, bands at 125 k-points, spin-polarised): 8.0 min on 16 vCPUs (Intel Xeon).", "r²SCAN+rVV10 single point, 6 runs (spin-polarised): from 47 s to 1.8 min (both of those: 52 atoms, 16 k-points) on 16 vCPUs (Intel Xeon), summing to 9.1 min.", "Together these used 4.5 vCPU-hours."]}}